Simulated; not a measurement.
{"series": "The ions of TiH₄₋ₙ(SH)ₙ, in the gas", "what_changes": "the number of H ligands that SH replaces, n", "about": "These values are gathered from the members' own records, and the series may have further members that aren't given here. A pair of members is compared in the methods that have both. The methods disagree on it if two put it in opposite orders, each by more than any stated margin, and it's otherwise too close to tell if one is within that margin. Signs are counted likewise. A percentage is null where the mean size is within the margin. Agreement between methods doesn't show that they're right.", "quantities": [{"quantity": "the vertical ionisation energy, in eV", "methods_and_checks": ["Single points in PySCF, in a triple-zeta basis with diffuse functions (quadruple zeta for CCSD(T)), on ωB97X-D3(BJ) structures, with a shared spin–orbit shift and, unless the value is vertical, zero-point energy. A member may never have been made. The check that follows covers only the members that are marked as within it. On 24 measured vertical ionisation energies of transition metals' compounds (d⁰ and d¹⁰ halides and oxides, metallocenes and two carbonyls), ωB97M-V is off by a mean of 0.22 eV (2.3%), which passes the limit of 5% that was set beforehand, as do its trends."], "members": [{"member": "TiH4", "note": "In the reference determinant of B2GP-PLYP-D3(BJ), TiH4⁺ at the neutral's structure is a mixture of spins (⟨S²⟩ is 1.11, against 0.75 for a pure doublet), which makes B2GP-PLYP-D3(BJ) less sure.", "ωB97M-V": 11.29, "PBE0-D3(BJ)": 11.07, "r²SCAN-D4": 11.02, "B2GP-PLYP-D3(BJ)": 11.49, "CCSD(T)": 11.23}, {"member": "TiH3(SH)", "ωB97M-V": 10.49, "PBE0-D3(BJ)": 10.4, "r²SCAN-D4": 10.35, "B2GP-PLYP-D3(BJ)": 10.52, "CCSD(T)": 10.56}, {"member": "Ti(SH)4", "ωB97M-V": 9.84, "PBE0-D3(BJ)": 9.5, "r²SCAN-D4": 9.3, "B2GP-PLYP-D3(BJ)": 9.68, "CCSD(T)": 9.79}], "agreement": {"margin": 0.05, "all methods": {"on_each_member's_sign": {"agree": 3, "disagree": 0}, "on_each_pair's_order": {"agree": 3, "disagree": 0}}, "PBE0-D3(BJ) against ωB97M-V": {"on_each_member's_sign": {"agree": 3, "disagree": 0}, "on_each_pair's_order": {"agree": 3, "disagree": 0}, "mean_difference": -0.217, "mean_absolute_difference_as_percent_of_the_mean_size": 2.1, "mean_absolute_difference_in_changes_between_members_as_percent_of_their_mean_size": 17.2}, "r²SCAN-D4 against ωB97M-V": {"on_each_member's_sign": {"agree": 3, "disagree": 0}, "on_each_pair's_order": {"agree": 3, "disagree": 0}, "mean_difference": -0.317, "mean_absolute_difference_as_percent_of_the_mean_size": 3.0, "mean_absolute_difference_in_changes_between_members_as_percent_of_their_mean_size": 27.6}, "B2GP-PLYP-D3(BJ) against ωB97M-V": {"on_each_member's_sign": {"agree": 3, "disagree": 0}, "on_each_pair's_order": {"agree": 3, "disagree": 0}, "mean_difference": 0.0233, "mean_absolute_difference_as_percent_of_the_mean_size": 1.2, "mean_absolute_difference_in_changes_between_members_as_percent_of_their_mean_size": 24.8}, "CCSD(T) against ωB97M-V": {"on_each_member's_sign": {"agree": 3, "disagree": 0}, "on_each_pair's_order": {"agree": 3, "disagree": 0}, "mean_difference": -0.0133, "mean_absolute_difference_as_percent_of_the_mean_size": 0.6, "mean_absolute_difference_in_changes_between_members_as_percent_of_their_mean_size": 9.0}}}, {"quantity": "the adiabatic ionisation energy, in eV", "methods_and_checks": ["Single points in PySCF, in a triple-zeta basis with diffuse functions (quadruple zeta for CCSD(T)), on ωB97X-D3(BJ) structures, with a shared spin–orbit shift and, unless the value is vertical, zero-point energy. A member may never have been made. Each ion has the lowest form that any start reached. Other isomers weren't searched for, and may lie lower. The check that follows covers only the members that are marked as within it. On 23 measured adiabatic ionisation energies of transition metals' compounds (small oxides, carbonyls, Cp compounds and three monofluorides), ωB97M-V is off by a mean of 0.22 eV (2.9%), which passes the limit of 5% that was set beforehand, as do its trends."], "members": [{"member": "TiH4", "note": "TiH4⁺ has 2 new H–H contacts at a bonding distance (0.81 Å). So this value isn't comparable with an intact ion's. ωB97M-V is 0.39 eV from CCSD(T) for this value, so the main value is unsure. In ωB97M-V, TiH4⁺ is a mixture of spins (⟨S²⟩ is 1.00, against 0.75 for a pure doublet), and no energy is corrected for that. Its own record has more doubts.", "ωB97M-V": 7.27, "PBE0-D3(BJ)": 7.21, "r²SCAN-D4": 7.54, "B2GP-PLYP-D3(BJ)": 7.34, "CCSD(T)": 7.67}, {"member": "TiH3(SH)", "note": "TiH3(SH)⁺ has 1 new H–H contact at a bonding distance (0.77 Å). So this value isn't comparable with an intact ion's.", "ωB97M-V": 7.51, "PBE0-D3(BJ)": 7.44, "r²SCAN-D4": 7.62, "B2GP-PLYP-D3(BJ)": 7.56, "CCSD(T)": 7.68}, {"member": "Ti(SH)4", "ωB97M-V": 9.1, "PBE0-D3(BJ)": 8.91, "r²SCAN-D4": 8.87, "B2GP-PLYP-D3(BJ)": 8.99, "CCSD(T)": 9.13}], "agreement": {"margin": 0.05, "all methods": {"on_each_member's_sign": {"agree": 3, "disagree": 0}, "on_each_pair's_order": {"agree": 2, "disagree": 0, "too_close_to_tell": 1}}, "PBE0-D3(BJ) against ωB97M-V": {"on_each_member's_sign": {"agree": 3, "disagree": 0}, "on_each_pair's_order": {"agree": 3, "disagree": 0}, "mean_difference": -0.107, "mean_absolute_difference_as_percent_of_the_mean_size": 1.3, "mean_absolute_difference_in_changes_between_members_as_percent_of_their_mean_size": 7.1}, "r²SCAN-D4 against ωB97M-V": {"on_each_member's_sign": {"agree": 3, "disagree": 0}, "on_each_pair's_order": {"agree": 3, "disagree": 0}, "mean_difference": 0.05, "mean_absolute_difference_as_percent_of_the_mean_size": 2.6, "mean_absolute_difference_in_changes_between_members_as_percent_of_their_mean_size": 27.3}, "B2GP-PLYP-D3(BJ) against ωB97M-V": {"on_each_member's_sign": {"agree": 3, "disagree": 0}, "on_each_pair's_order": {"agree": 3, "disagree": 0}, "mean_difference": 0.00333, "mean_absolute_difference_as_percent_of_the_mean_size": 1.0, "mean_absolute_difference_in_changes_between_members_as_percent_of_their_mean_size": 9.8}, "CCSD(T) against ωB97M-V": {"on_each_member's_sign": {"agree": 3, "disagree": 0}, "on_each_pair's_order": {"agree": 2, "disagree": 0, "too_close_to_tell": 1}, "mean_difference": 0.2, "mean_absolute_difference_as_percent_of_the_mean_size": 2.5, "mean_absolute_difference_in_changes_between_members_as_percent_of_their_mean_size": 20.2}}}, {"quantity": "the adiabatic electron affinity, in eV", "methods_and_checks": ["Single points in PySCF, in a triple-zeta basis with diffuse functions (quadruple zeta for CCSD(T)), on ωB97X-D3(BJ) structures, with a shared spin–orbit shift and, unless the value is vertical, zero-point energy. A member may never have been made. Each ion has the lowest form that any start reached. Other isomers weren't searched for, and may lie lower. The check that follows covers only the members that are marked as within it. On 36 measured adiabatic electron affinities of transition metals' compounds (mostly oxides and carbonyls, with only two halides), ωB97M-V is off by a mean of 0.20 eV (9.8%), which passes the limit of 12% that was set beforehand, as do its trends."], "members": [{"member": "TiH4", "note": "It's within the check.", "ωB97M-V": 1.79, "PBE0-D3(BJ)": 1.72, "r²SCAN-D4": 1.55, "B2GP-PLYP-D3(BJ)": 1.63, "CCSD(T)": 1.69}, {"member": "TiH3(SH)", "ωB97M-V": 2.03, "PBE0-D3(BJ)": 1.93, "r²SCAN-D4": 1.72, "B2GP-PLYP-D3(BJ)": 1.8, "CCSD(T)": 1.87}, {"member": "Ti(SH)4", "note": "ωB97M-V is 0.38 eV from CCSD(T) for this value, so the main value is unsure. CCSD(T) is unsure, since its triples move it by 0.63 eV for this value.", "ωB97M-V": 2.7, "PBE0-D3(BJ)": 2.48, "r²SCAN-D4": 2.18, "B2GP-PLYP-D3(BJ)": 2.15, "CCSD(T)": 2.32}], "agreement": {"margin": 0.05, "all methods": {"on_each_member's_sign": {"agree": 3, "disagree": 0}, "on_each_pair's_order": {"agree": 3, "disagree": 0}}, "PBE0-D3(BJ) against ωB97M-V": {"on_each_member's_sign": {"agree": 3, "disagree": 0}, "on_each_pair's_order": {"agree": 3, "disagree": 0}, "mean_difference": -0.13, "mean_absolute_difference_as_percent_of_the_mean_size": 6.0, "mean_absolute_difference_in_changes_between_members_as_percent_of_their_mean_size": 16.5}, "r²SCAN-D4 against ωB97M-V": {"on_each_member's_sign": {"agree": 3, "disagree": 0}, "on_each_pair's_order": {"agree": 3, "disagree": 0}, "mean_difference": -0.357, "mean_absolute_difference_as_percent_of_the_mean_size": 16.4, "mean_absolute_difference_in_changes_between_members_as_percent_of_their_mean_size": 30.8}, "B2GP-PLYP-D3(BJ) against ωB97M-V": {"on_each_member's_sign": {"agree": 3, "disagree": 0}, "on_each_pair's_order": {"agree": 3, "disagree": 0}, "mean_difference": -0.313, "mean_absolute_difference_as_percent_of_the_mean_size": 14.4, "mean_absolute_difference_in_changes_between_members_as_percent_of_their_mean_size": 42.9}, "CCSD(T) against ωB97M-V": {"on_each_member's_sign": {"agree": 3, "disagree": 0}, "on_each_pair's_order": {"agree": 3, "disagree": 0}, "mean_difference": -0.213, "mean_absolute_difference_as_percent_of_the_mean_size": 9.8, "mean_absolute_difference_in_changes_between_members_as_percent_of_their_mean_size": 30.8}}}, {"quantity": "the peak of the total cross section for ionisation by electrons, in Å²", "methods_and_checks": ["The binary-encounter-Bethe (BEB) model, on PySCF's Hartree–Fock orbitals with its threshold moved to DFT's ionisation energy, or on G₀W₀'s levels from ωB97X-D3(BJ). Both have core potentials beyond Ne. On 1 measured peak cross section of a transition metal's compound, BEB on Hartree–Fock's levels is off by 0.30 Å² (2.0%), but that is too few to judge."], "members": [{"member": "TiH4", "BEB on Hartree–Fock's levels": 5.97, "BEB on G₀W₀'s levels": 5.9}, {"member": "TiH3(SH)", "BEB on Hartree–Fock's levels": 8.64, "BEB on G₀W₀'s levels": 9.48}, {"member": "Ti(SH)4", "BEB on Hartree–Fock's levels": 18.6, "BEB on G₀W₀'s levels": 20.7}], "agreement": {"BEB on G₀W₀'s levels against BEB on Hartree–Fock's levels": {"on_each_member's_sign": {"agree": 3, "disagree": 0}, "on_each_pair's_order": {"agree": 3, "disagree": 0}, "mean_difference": 0.957, "mean_absolute_difference_as_percent_of_the_mean_size": 9.1, "mean_absolute_difference_in_changes_between_members_as_percent_of_their_mean_size": 17.2}}}, {"quantity": "the mean static electronic polarisability, in Å³", "methods_and_checks": ["ωB97M-V without its VV10 term, in PySCF, with all electrons in x2c-TZVPPall and diffuse functions. The polarisability is the electronic part alone, from the dipole in small static fields. The check that follows covers only the members that are marked as within it. On 16 measured polarisabilities (of hydrides, halides, three metallocenes and OsO4), ωB97M-V is off by a mean of 0.31 Å³ (3.6%), which passes the limit of 6% that was set beforehand, as do its trends."], "members": [{"member": "TiH4", "ωB97M-V": 6.95}, {"member": "TiH3(SH)", "ωB97M-V": 9.86}, {"member": "Ti(SH)4", "ωB97M-V": 19.2}]}]}